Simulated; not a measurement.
{"material": "amorphous Dy₀.₈Si₀.₂O₁.₆ on InP", "family": "amorphous insulators on silicon, germanium and other cubic channels", "design": {"channel": "InP", "host": "Dy", "guest": "Si", "share": 0.2, "nitrogen": 0}, "what": "one cell of amorphous Dy₀.₈Si₀.₂O₁.₆", "formula": "Dy32O64Si8", "method": "Quenched from the melt with the learned potential PET-MAD, which also gave the vibrations, and relaxed with its cell in r²SCAN (our DFT code). The gap with vibrations is from one snapshot, so its difference from the gap at rest is noisy. A gap is at Γ. It passes over one filled level for every 20 anions, and up to as many empty ones that are spread over fewer than ten atoms. The optical permittivity is from r²SCAN in VASP.", "check_against_measurements": {"summary": "This method failed its check, against internal photoemission from one group on 12 channels and photoemission from seven groups on silicon. Between channels, a change in the insulator's conduction edge over the channel's valence edge was 0.68 eV off (root mean square), where 0.5 was allowed and predicting no change gives 0.70. A change of insulator was 0.69 eV off for electrons, against 0.64, and 0.87 for holes, against 0.92. Without silica, both were about twice as far off as predicting no change. Against internal photoemission, the conduction edges of insulators other than silica lay 0.5 eV too low on silicon, on average, and 0.5 eV too high on germanium. Barriers for holes were 0.7 eV too high on average, and Al₂O₃'s and HfO₂'s on silicon 0.9 to 2.3 eV too high. Nine of the alloy channels weren't compared, SiGe among them. The channel's gap, which the barrier for electrons subtracts, is unchecked, as are the density, the permittivity and the bonds.", "properties": {}}, "known_limit": "Where our DFT code holds a lanthanide's 4f shell in the core, it uses pslibrary's PAW files with an added f projector. That projector was set by agreement with VASP, so a repeat in VASP isn't wholly independent.", "caveats": ["The learned potential treated Dy as Y. DFT has Dy with its 4f shell in the core, so the edges leave out any 4f levels.", "By our own rule, a cell is partly crystallised if its cations' strongest Bragg peak is over half a perfect crystal's. Glassy ones have 0.15 to 0.4 of it, and some lie between.", "The hybrid's gaps of these glasses can miss those of real films by about 2 eV either way. Silica's is 9.9 eV against a measured 8.9 (Afanas'ev and Stesmans, 2000)."], "quench_ps": 14.1, "partly_crystallised": false, "density_g_cm3": 7.486, "optical_permittivity_zz": 3.592, "gap_ev": {"r2scan": 4.566, "hse06": 5.577, "dielectric_dependent_pbe0": 6.577, "dielectric_dependent_pbe0_with_vibrations": 6.176}, "cations": {"Dy": {"anions_around": 6.812, "median_bond_angstrom": 2.322}, "Si": {"anions_around": 4.0, "median_bond_angstrom": 1.632}}, "largest_force_left_ev_angstrom": 0.042, "structure_from_learned_potential": {"lattice_angstrom": [[11.383, 0.0, 0.0], [0.0, 11.383, 0.0], [0.0, 0.0, 11.383]], "sites_fractional": [["Dy", 0.3847, 0.1585, 0.3431], ["O", 0.3456, 0.9092, 0.6903], ["O", 0.5568, 0.7673, 0.2515], ["Dy", 0.7552, 0.1283, 0.7672], ["Si", 0.1164, 0.143, 0.3519], ["O", 0.6281, 0.4293, 0.1143], ["O", 0.2751, 0.3777, 0.9796], ["Si", 0.6851, 0.201, 0.4435], ["O", 0.9412, 0.1075, 0.7012], ["O", 0.7868, 0.6955, 0.0363], ["O", 0.0539, 0.1578, 0.4814], ["Si", 0.9583, 0.3601, 0.0321], ["O", 0.1926, 0.1158, 0.7724], ["O", 0.6591, 0.9749, 0.7131], ["Dy", 0.9198, 0.0082, 0.5196], ["Dy", 0.2044, 0.0514, 0.5933], ["Si", 0.3376, 0.4676, 0.3429], ["O", 0.6302, 0.1924, 0.9266], ["Dy", 0.9998, 0.7871, 0.6872], ["Dy", 0.7421, 0.3738, 0.2714], ["O", 0.6684, 0.3428, 0.4628], ["Dy", 0.8502, 0.6264, 0.8566], ["Dy", 0.8533, 0.1261, 0.1863], ["O", 0.4009, 0.3494, 0.3948], ["O", 0.915, 0.4474, 0.4967], ["O", 0.6767, 0.5405, 0.8218], ["O", 0.4422, 0.9323, 0.0056], ["Dy", 0.1865, 0.5326, 0.6316], ["O", 0.6887, 0.999, 0.1222], ["O", 0.036, 0.4189, 0.1374], ["O", 0.8224, 0.7662, 0.2766], ["O", 0.3939, 0.2308, 0.1529], ["Dy", 0.1718, 0.7314, 0.3959], ["Dy", 0.3992, 0.7787, 0.1137], ["O", 0.9073, 0.2879, 0.2994], ["Si", 0.1167, 0.7688, 0.9286], ["O", 0.6975, 0.1778, 0.3008], ["O", 0.0879, 0.8922, 0.8542], ["Dy", 0.9478, 0.2922, 0.6166], ["Dy", 0.7288, 0.4813, 0.6198], ["O", 0.0826, 0.9152, 0.5762], ["Dy", 0.5208, 0.6927, 0.4425], ["Dy", 0.4638, 0.3232, 0.5726], ["Dy", 0.475, 0.5504, 0.7802], ["Si", 0.5145, 0.2324, 0.8489], ["O", 0.9232, 0.9337, 0.141], ["Dy", 0.2973, 0.9768, 0.8892], ["O", 0.5397, 0.4926, 0.6174], ["O", 0.0624, 0.6676, 0.8421], ["Dy", 0.0298, 0.0821, 0.878], ["Dy", 0.5162, 0.088, 0.0784], ["Dy", 0.2017, 0.267, 0.1129], ["Dy", 0.5096, 0.0171, 0.6085], ["O", 0.8595, 0.8325, 0.5495], ["O", 0.8038, 0.5454, 0.2522], ["O", 0.0482, 0.7623, 0.0542], ["O", 0.2552, 0.8024, 0.235], ["O", 0.85, 0.0622, 0.9289], ["O", 0.0462, 0.1018, 0.2357], ["O", 0.2538, 0.7908, 0.9645], ["O", 0.3601, 0.1483, 0.5546], ["O", 0.4728, 0.019, 0.2516], ["O", 0.5825, 0.8792, 0.4904], ["O", 0.2801, 0.4461, 0.214], ["O", 0.5516, 0.2069, 0.7131], ["O", 0.7832, 0.1535, 0.5347], ["O", 0.3383, 0.7515, 0.5152], ["Dy", 0.8843, 0.6493, 0.4507], ["O", 0.5589, 0.1396, 0.4662], ["O", 0.4799, 0.6169, 0.0422], ["Si", 0.3685, 0.7686, 0.6548], ["Si", 0.9015, 0.8811, 0.2745], ["O", 0.8524, 0.6275, 0.6674], ["O", 0.0958, 0.3772, 0.6973], ["O", 0.0343, 0.611, 0.3133], ["O", 0.6944, 0.6399, 0.4968], ["O", 0.0303, 0.8622, 0.3313], ["O", 0.181, 0.0615, 0.0261], ["O", 0.7975, 0.3263, 0.7413], ["O", 0.2214, 0.0473, 0.3704], ["O", 0.8266, 0.813, 0.8152], ["O", 0.046, 0.2713, 0.9603], ["Dy", 0.947, 0.6182, 0.1438], ["Dy", 0.7044, 0.7936, 0.6516], ["O", 0.0714, 0.6667, 0.5539], ["O", 0.2341, 0.5122, 0.4362], ["O", 0.4022, 0.1571, 0.8888], ["O", 0.3381, 0.4122, 0.7009], ["Dy", 0.1313, 0.9282, 0.1641], ["O", 0.1786, 0.266, 0.3166], ["Dy", 0.0433, 0.4167, 0.3401], ["Dy", 0.2314, 0.3019, 0.8151], ["Dy", 0.4278, 0.4319, 0.0827], ["Dy", 0.7086, 0.3824, 0.9373], ["O", 0.5079, 0.3728, 0.8843], ["O", 0.898, 0.474, 0.9686], ["O", 0.3029, 0.6644, 0.7274], ["O", 0.4426, 0.5627, 0.3235], ["Dy", 0.652, 0.6296, 0.1536], ["O", 0.8332, 0.9889, 0.3409], ["O", 0.5077, 0.7361, 0.6774], ["Dy", 0.7937, 0.8933, 0.9944], ["Dy", 0.6308, 0.9394, 0.3087], ["O", 0.8385, 0.2892, 0.0711]]}, "structure_after_r2scan": {"lattice_angstrom": [[11.527, 0.208, -0.117], [0.208, 11.317, -0.26], [-0.117, -0.26, 10.977]], "sites_fractional": [["Dy", 0.3817, 0.1479, 0.3438], ["O", 0.3524, 0.9183, 0.6899], ["O", 0.5502, 0.757, 0.2614], ["Dy", 0.7626, 0.1347, 0.77], ["Si", 0.1118, 0.1397, 0.3499], ["O", 0.6371, 0.4416, 0.1329], ["O", 0.2878, 0.3848, 0.9813], ["Si", 0.6775, 0.1933, 0.4427], ["O", 0.9439, 0.1018, 0.6993], ["O", 0.7943, 0.6979, 0.0291], ["O", 0.058, 0.1591, 0.4874], ["Si", 0.9699, 0.3575, 0.0163], ["O", 0.1934, 0.114, 0.7723], ["O", 0.6581, 0.98, 0.7402], ["Dy", 0.9264, 0.0079, 0.5058], ["Dy", 0.2122, 0.0442, 0.5881], ["Si", 0.3277, 0.465, 0.3508], ["O", 0.6366, 0.1977, 0.9357], ["Dy", 0.9982, 0.7973, 0.6823], ["Dy", 0.7434, 0.4003, 0.3152], ["O", 0.6434, 0.3295, 0.4884], ["Dy", 0.8515, 0.6237, 0.8466], ["Dy", 0.8425, 0.1349, 0.1778], ["O", 0.3866, 0.3437, 0.4029], ["O", 0.8943, 0.4376, 0.4888], ["O", 0.6791, 0.5441, 0.828], ["O", 0.4491, 0.9265, 0.9947], ["Dy", 0.1845, 0.5476, 0.6538], ["O", 0.6819, 0.9992, 0.1254], ["O", 0.0444, 0.4122, 0.132], ["O", 0.7931, 0.7769, 0.278], ["O", 0.3995, 0.2287, 0.1603], ["Dy", 0.1629, 0.7366, 0.4078], ["Dy", 0.4022, 0.7919, 0.1253], ["O", 0.9028, 0.2935, 0.288], ["Si", 0.128, 0.7652, 0.9195], ["O", 0.6945, 0.2031, 0.2964], ["O", 0.0966, 0.8897, 0.8471], ["Dy", 0.9481, 0.2945, 0.6187], ["Dy", 0.7143, 0.4777, 0.6203], ["O", 0.0959, 0.9011, 0.5582], ["Dy", 0.5189, 0.6729, 0.4438], ["Dy", 0.4572, 0.3366, 0.5838], ["Dy", 0.4755, 0.5665, 0.8057], ["Si", 0.5208, 0.2378, 0.8553], ["O", 0.9119, 0.9225, 0.131], ["Dy", 0.2976, 0.9754, 0.8913], ["O", 0.5281, 0.513, 0.6163], ["O", 0.0824, 0.6622, 0.8205], ["Dy", 0.0338, 0.0813, 0.8811], ["Dy", 0.5165, 0.0851, 0.0761], ["Dy", 0.2147, 0.2736, 0.1094], ["Dy", 0.5116, 0.0225, 0.6194], ["O", 0.8545, 0.8402, 0.5463], ["O", 0.8311, 0.5452, 0.2403], ["O", 0.0538, 0.7552, 0.0421], ["O", 0.2472, 0.7988, 0.2414], ["O", 0.8562, 0.0612, 0.9341], ["O", 0.0265, 0.0871, 0.2458], ["O", 0.2572, 0.7955, 0.9712], ["O", 0.3651, 0.1476, 0.557], ["O", 0.4613, 0.9965, 0.2411], ["O", 0.5848, 0.8677, 0.5025], ["O", 0.2668, 0.441, 0.2186], ["O", 0.5577, 0.2128, 0.7128], ["O", 0.782, 0.1501, 0.5344], ["O", 0.3428, 0.7495, 0.5167], ["Dy", 0.8752, 0.646, 0.4414], ["O", 0.5678, 0.1069, 0.4492], ["O", 0.4789, 0.6214, 0.032], ["Si", 0.3784, 0.7739, 0.6595], ["Si", 0.8831, 0.8808, 0.2664], ["O", 0.8217, 0.6333, 0.649], ["O", 0.0966, 0.3847, 0.6923], ["O", 0.0374, 0.6095, 0.3141], ["O", 0.6899, 0.5817, 0.437], ["O", 0.0092, 0.8541, 0.3288], ["O", 0.1815, 0.0601, 0.0356], ["O", 0.8007, 0.3311, 0.7444], ["O", 0.2194, 0.0431, 0.3646], ["O", 0.8409, 0.8127, 0.8105], ["O", 0.0655, 0.2748, 0.9404], ["Dy", 0.9665, 0.6095, 0.1303], ["Dy", 0.7036, 0.8061, 0.6578], ["O", 0.0552, 0.6583, 0.5566], ["O", 0.2354, 0.5233, 0.45], ["O", 0.4114, 0.1598, 0.886], ["O", 0.3377, 0.4249, 0.7152], ["Dy", 0.1207, 0.9192, 0.1631], ["O", 0.1696, 0.2597, 0.312], ["Dy", 0.0384, 0.4147, 0.3372], ["Dy", 0.2324, 0.3035, 0.8125], ["Dy", 0.4332, 0.4475, 0.1019], ["Dy", 0.7117, 0.3895, 0.9493], ["O", 0.5148, 0.3801, 0.8934], ["O", 0.9129, 0.4775, 0.9597], ["O", 0.3126, 0.6811, 0.7396], ["O", 0.4346, 0.5473, 0.3146], ["Dy", 0.6724, 0.6378, 0.1603], ["O", 0.8196, 0.9963, 0.3355], ["O", 0.5159, 0.7432, 0.6906], ["Dy", 0.7819, 0.8977, 0.9841], ["Dy", 0.6253, 0.9302, 0.3173], ["O", 0.8571, 0.2826, 0.0406]]}, "run_times": ["r²SCAN and HSE06 on the channel's crystal in our DFT code (8 atoms): 28 s on 16 vCPUs (AMD EPYC).", "melt, quench and vibrations of the glass with PET-MAD, 6 runs (104 atoms): 2,718 to 3,386 s each on 4 vCPUs (AMD EPYC).", "r²SCAN relaxation of the glass in our DFT code, 6 runs (104 atoms): 102 to 587 s each on 16 vCPUs (AMD EPYC, Intel Xeon).", "levels of the glass in our DFT code, once with HSE06 and twice with dielectric-dependent PBE0, 6 runs (104 atoms): 257 to 673 s each on 16 vCPUs (AMD EPYC, Intel Xeon).", "melt and quench of the insulator on the channel with PET-MAD, 10 runs (243 atoms): 909 to 1,371 s each on 16 vCPUs (AMD EPYC, Intel Xeon).", "r²SCAN relaxation of the stack in our DFT code, 10 runs (243 atoms): 251 to 944 s each on 16 vCPUs (AMD EPYC, Intel Xeon)."]}